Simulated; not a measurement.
{"title": "Diffusion of Fe through MoP, by P vacancies", "series": ["Fe in conducting borides, oxides and phosphides, on a non-metal's site", "Guests in MoP, on the P site"], "method": "Plane-wave PAW DFT in our DFT code, in a neutral periodic cell of the ideal crystal, of fixed size, at 0 K, with no zero-point energy or spin–orbit coupling. The learned potential PET-OMat-S 1.0 proposed starting structures, and gives none of the values. r²SCAN relaxed them with quicker settings: a 2×2×2 k-mesh, a smearing of 0.2 eV, coarser grids, larger cores for a host's late metals, and plane waves that fade out around 390 eV. r²SCAN's energies are single points at those structures, on a 5×5×5 mesh (interpolated from a coarser one) with that cutoff at 510 eV and a search for lower electronic and magnetic states, and are extrapolated from a smearing of 0.1 eV to none. PBEsol, RPBE and optB86b-vdW gave single points on the coarse mesh, with spin only where r²SCAN has moments and with those structures stretched to each one's own lattice, and take r²SCAN's correction for the mesh.", "search": "The potential found 21 forms and tried 139 paths between them. r²SCAN then made 21 relaxations, screened the saddles that could matter by single points, and made 14 climbing-image elastic bands, from bent starts. No saddle's vibrations were calculated. The search allows one vacancy, within 5.8 Å of the guest, and at most one host atom on a wrong site, so it leaves out clusters of vacancies. This is diffusion through the perfect lattice, while in a real film grain boundaries are often much faster.", "definitions": "The migration barrier is the highest saddle of the lowest path found on which the guest can travel without end, over the defect's lowest form. The pair has to travel as a whole, so the vacancy must also get round the guest, or leave it and come back. A binding energy is positive where the two attract. The activation energies are the highest saddle over the lone guest on its site, with and without the cost of making the vacancy, and hold at low temperature while few guests are paired. But where a vacancy costs less than the binding energy, most guests on these sites are paired in equilibrium, so the one with equilibrium vacancies counts from the pair, and equals the migration barrier. Clusters aren't allowed for. A guest that prefers another sort of site has to pay that difference too. A removed host atom goes to a reservoir at either of two limits. Each is where the host meets that pure element (body-centred cubic Mo; black P) or, if that comes first, where the other element's vacancies cost nothing. Each method has its own limits, which are named as in r²SCAN. These are outer bounds, which ignore antisites, the host's other compounds and any that the guest would form. A relaxation volume is by how much the defect would swell the crystal at a fixed shape (which the bulk modulus also assumes), and directions are on the conventional cell's three axes.", "known_errors": "Against measurements, the main method's activation energies with equilibrium vacancies, taken at a pure element's chemical potential or midway between the two and not at these records' narrower limits, were 51% off on average (2.25 eV, and at worst 101% too high, for Mo in MoSi₂) for 10 cases in TiC, ZrC, NbC, NiAl, MoSi₂, TiSi₂, CoSi₂ and TiN, and 9 were too high. That misses our mark for the values. The other functionals erred alike. The cell's size and the search's limits explain a part. The rest, which wasn't tested, is probably that real samples are off stoichiometry, and diffuse by clusters of defects or along boundaries. So diffusion in a real film may be many decades faster. The barrier wasn't checked apart from the other terms. In tests, a final mesh 1.6 times as dense moved 9 barriers by 0.01 eV on average (0.4% of their size, and 0.03 eV at most), and 21 vacancies' formation energies by 0.03 eV on average (1.4% of their size, and 0.13 eV at most). Cells of twice the size moved 14 barriers by 0.09 eV on average (3.0% of their size, and 0.39 eV at most), and 12 vacancies' formation energies by 0.07 eV on average (2.3% of their size, and 0.29 eV at most). VASP in our DFT code's place moved 7 barriers by 0.01 eV on average (0.3% of their size, and 0.02 eV at most), and 4 vacancies' formation energies by 0.01 eV on average (0.3% of their size, and 0.02 eV at most). The search can miss a lower path or form. Of 53 routes that a test searched again, twice as hard and with other potentials, 4 ended with a saddle or a resting form over 0.1 eV lower, and 2 with one that much higher, by up to 23% of the barrier. Binding energies are less sure in proportion. The denser mesh moved 7 of them by 0.03 eV on average (9% of their size, and 0.06 eV at most), and the larger cells moved 10 by 0.04 eV (10%, and 0.14 eV at most).", "doubts": ["Some of these results are doubtful; see the notes after them."], "host": {"name": "MoP", "structure": "WC type", "space_group": "P-6m2 (187)", "r²SCAN lattice constants, Å": [3.236, 3.236, 3.181], "r²SCAN bulk modulus, GPa": 233, "supercell": "128 sites, at least 12.73 Å from their images", "formation energy, eV per atom": {"r²SCAN": -0.71, "PBEsol": -0.76, "RPBE": -0.63, "optB86b-vdW": -0.69}, "r²SCAN mean Bader charges, e": {"Mo": 0.81, "P": -0.81}, "r²SCAN chemical potentials, in eV from the pure elements'": {"Mo-rich": {"Mo": 0.0, "P": -1.41}, "P-rich": {"Mo": -1.41, "P": 0.0}}}, "values": {"migration barrier, eV": {"r²SCAN": 1.86, "PBEsol": 1.81, "RPBE": 1.71, "optB86b-vdW": 1.82}, "vacancy's formation energy, eV": {"against pure P": {"r²SCAN": 3.21, "PBEsol": 3.21, "RPBE": 2.8, "optB86b-vdW": 3.13}, "Mo-rich": {"r²SCAN": 1.79, "PBEsol": 1.69, "RPBE": 1.54, "optB86b-vdW": 1.76}, "P-rich": {"r²SCAN": 3.21, "PBEsol": 3.21, "RPBE": 2.8, "optB86b-vdW": 3.13}}, "activation energy with equilibrium vacancies, eV": {"Mo-rich": {"r²SCAN": 3.65, "PBEsol": 3.5, "RPBE": 3.25, "optB86b-vdW": 3.57}, "P-rich": {"r²SCAN": 5.06, "PBEsol": 5.02, "RPBE": 4.51, "optB86b-vdW": 4.94}}, "binding energy of the lowest pair, eV": {"r²SCAN": 0.0, "PBEsol": 0.0, "RPBE": 0.0, "optB86b-vdW": 0.01}, "activation energy at a fixed concentration of vacancies, eV": {"r²SCAN": 1.85, "PBEsol": 1.81, "RPBE": 1.71, "optB86b-vdW": 1.81}, "r²SCAN binding energy of a pair 5.6 Å apart, eV": 0.0, "the path's highest hop that moves the guest": {"in which": "the guest moves 3.04 Å", "its top over the lowest pair, eV": {"r²SCAN": 0.84, "PBEsol": 0.62, "RPBE": 0.66, "optB86b-vdW": 0.65}}, "directions": "That barrier is for travel within the (0 0 1) plane or any equivalent. A vacancy that goes further than 5.8 Å from the guest wasn't tried, and might open more directions at that barrier.", "migration barrier in all three dimensions (an upper bound), eV": {"r²SCAN": 3.42, "PBEsol": 3.68, "RPBE": 3.23, "optB86b-vdW": 3.45}, "agreement": "r²SCAN, PBEsol, RPBE and optB86b-vdW put the migration barrier from 1.71 to 1.86 eV, a spread of 8% of r²SCAN's value."}, "rates": {"about": "Each is log₁₀ of a rate in s⁻¹, as ν exp(−E/kT) with that functional's energy. ν is 9.8 THz, the frequency in a sine-shaped well of the limiting hop's r²SCAN height, length and mass. That leaves out the entropy and the number of equivalent hops, which can add two or more decades, and an error of 0.1 eV is 0.75 decades at 400 °C.", "one pair's passages over the highest saddle": {"100 °C": {"r²SCAN": -12.1, "PBEsol": -11.4, "RPBE": -10.1, "optB86b-vdW": -11.6}, "400 °C": {"r²SCAN": -0.9, "PBEsol": -0.5, "RPBE": 0.2, "optB86b-vdW": -0.6}, "800 °C": {"r²SCAN": 4.3, "PBEsol": 4.5, "RPBE": 5.0, "optB86b-vdW": 4.5}}}, "the lowest form, in r²SCAN": {"form": "The guest is on a site of P, 0.05 Å from its centre. Empty site: P (4.5 Å from the guest).", "guest's nearest atoms' distances, Å": {"Mo": [2.5, 2.51, 2.52, 2.53, 2.53, 2.54], "P": [3.12, 3.13, 3.14, 3.19, 3.2, 3.24, 3.24, 3.25]}, "guest's Bader charge, e": 0.1, "guest's Bader volume, Å³": 12.4, "guest's moment, μB": 2.83, "relaxation volume, Å³": -3.8, "atoms around the guest (x y z from it, Å)": "Mo 1.69 0.90 1.60; Mo 1.67 0.93 -1.64; Mo -1.69 0.92 1.62; Mo -1.70 0.93 -1.64; Mo -0.01 -1.95 1.62; Mo -0.02 -1.95 -1.63; P 0.04 -0.03 3.12; P -0.02 -0.03 -3.13; P 1.57 2.72 0.01; P -1.63 2.74 0.00; P 3.20 -0.05 0.04; P -3.24 -0.04 -0.01; P 1.60 -2.82 -0.01; P -1.62 -2.81 -0.01"}, "the highest saddle, in r²SCAN": {"on a hop in which": "an atom of P moves 1.73 Å", "that atom's nearest atoms' distances, Å": {"Mo": [2.29, 2.29, 2.36, 2.36, 2.94, 2.94], "P": [2.45]}, "guest's nearest atoms' distances, Å": {"Mo": [2.52, 2.53, 2.53, 2.53, 2.54, 2.54], "P": [3.14, 3.14, 3.16, 3.22, 3.25, 3.25, 3.26]}, "guest's Bader charge, e": 0.07, "guest's Bader volume, Å³": 12.8, "guest's moment, μB": 2.84, "relaxation volume, Å³": -1.0, "atoms around the guest (x y z from it, Å)": "Mo 1.61 1.02 -1.65; Mo 1.61 1.02 1.65; Mo -0.04 -1.93 -1.63; Mo -0.04 -1.93 1.63; Mo -1.70 0.96 -1.63; Mo -1.70 0.96 1.63; P -0.05 -0.01 -3.14; P -0.05 -0.01 3.14; P 1.60 -2.72 0.00; P 1.49 2.86 0.00; P -1.65 -2.80 0.00; P -1.68 2.79 0.00; P -3.26 0.01 0.00"}, "path": {"about": "Energies here are r²SCAN's with the quicker settings, over form A, which is the lowest with the final ones. These hops can be repeated without end, and each round advances the guest by 2.8 Å along [1 -1 0] on average.", "forms": {"A": {"energy, eV": 0.0, "form": "The guest is on a site of P, 0.05 Å from its centre. Empty site: P (4.5 Å from the guest)."}, "B": {"energy, eV": 0.03, "form": "The guest is on a site of P, 0.02 Å from its centre. Empty site: P (5.6 Å from the guest)."}, "C": {"energy, eV": 1.62, "form": "The guest is on a site of P, 0.09 Å from its centre. Empty or shared sites: P (3.1 Å from the guest), P (5.5 Å from the guest). An atom of P (3.8 Å from the guest) lies off the sites, 2.31 Å from an atom of P."}, "D": {"energy, eV": 0.03, "form": "The guest is on a site of P, 0.1 Å from its centre. Empty site: P (3.1 Å from the guest)."}, "E": {"energy, eV": 0.53, "form": "The guest is on a site of P, 0.22 Å from its centre. Empty or shared sites: P (3.4 Å from the guest), P (3.4 Å from the guest). An atom of P lies off the sites, 2.26 Å from the guest."}}, "hops": [{"from": "B", "to": "C", "in which": "an atom of P moves 1.73 Å", "top, eV": 1.87}, {"from": "C", "to": "D", "in which": "an atom of P moves 1.66 Å", "top, eV": 1.84}, {"from": "D", "to": "E", "in which": "an atom of P moves 1.71 Å", "top, eV": 1.13}, {"from": "E", "to": "D", "in which": "an atom of P moves 1.71 Å", "top, eV": 1.13}, {"from": "D", "to": "D", "in which": "the guest moves 3.04 Å", "top, eV": 0.81}, {"from": "D", "to": "C", "in which": "an atom of P moves 1.66 Å", "top, eV": 1.84}, {"from": "C", "to": "B", "in which": "an atom of P moves 1.73 Å", "top, eV": 1.87}]}, "notes_on_the_results": {"doubts": ["A host atom's hop limits the path, and atoms can take wrong sites well under its top. Cycles with two host atoms on wrong sites weren't tried, so the barrier is an upper bound."]}, "run_times": ["r²SCAN relaxation of the perfect supercell, in our DFT code (128 atoms): 72 s on 16 vCPUs (AMD EPYC).", "r²SCAN single points at the full cutoff, on the fine mesh with a search for lower electronic states, and on the coarse mesh, in our DFT code, 2 runs (127 to 128 atoms): 732 to 752 s each on 32 vCPUs (AMD EPYC).", "single points in PBEsol, RPBE, optB86b-vdW, in our DFT code, 2 runs (127 to 128 atoms): 241 to 273 s each on 8 vCPUs (AMD EPYC).", "relaxations of a reference crystal or molecule in each functional, in our DFT code, 8 runs (1 to 8 atoms): 6 to 78 s each on 8 vCPUs (AMD EPYC).", "a search for forms and paths with the learned potential PET-OMat-S 1.0, which only proposes structures (127 atoms): 1,400 s on 8 vCPUs (AMD EPYC).", "a stretch of the search for the lowest path, which is many r²SCAN relaxations and elastic bands, in our DFT code (127 atoms): 1,035 s on one H100.", "r²SCAN single points at the full cutoff, on the fine mesh with a search for lower electronic states, and on the coarse mesh, in our DFT code, 9 runs (127 to 128 atoms): 31 to 46 s each on one H100.", "single points in PBEsol, RPBE, optB86b-vdW, in our DFT code, 2 runs (127 to 128 atoms): 28 to 217 s each on one H100.", "a search for single sites' forms with the learned potential PET-OMat-S 1.0, which only proposes structures, 2 runs (127 to 128 atoms): 60 to 295 s each on 4 vCPUs (AMD EPYC).", "r²SCAN relaxations of one site, in our DFT code, 2 runs (127 to 128 atoms): 143 to 462 s each on 8 vCPUs (AMD EPYC, Intel Xeon 6975P-C)."]}